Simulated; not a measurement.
{"series": "W through openings in monolayer 1H-MoSe₂", "what_changes": "the opening", "about": "These values are gathered from the members' own records, and the series may have further members that aren't given here. A pair of members is compared in the methods that have both. The methods disagree on it if two put it in opposite orders, each by more than any stated margin, and it's otherwise too close to tell if one is within that margin. Signs are counted likewise. A percentage is null where the mean size is within the margin. Agreement between methods doesn't show that they're right.", "quantities": [{"quantity": "the barrier for one neutral atom to pass through, from where it lands on the upper face (0 where it falls into the opening; a low one can hide a deep trap, as it leaves out the energy to get away), in eV", "methods_and_checks": ["Plane-wave PAW DFT in our DFT code, on a neutral, free-standing sheet. r²SCAN+rVV10 (in TaS₂ and NbS₂, rev-vdW-DF2) relaxed the minima and paths, which the learned potential PET-MAD-S 1.6 proposed, and the other functionals are single points at its structures. The barriers are unchecked, as we found no measured one for a metal's passage through a known opening. Against related measurements, mostly on supported sheets or bulk crystals, r²SCAN+rVV10 missed two of our marks. Taking a top under the free atom's energy plus 0.3 eV as passable, it gave 4 of 5 reported outcomes (3 of them inferred with DFT's help), but not the only one that was blocked, Au at bilayer silica. For K on graphene it gave a binding 46% (0.46 eV) stronger, and a height just over 7% lower, than those on graphite, against marks of 25% and 7%. It met our marks on 6 bond lengths in graphene's holes (1.2% off on average; 4 are EXAFS fits of N-doped carbon powders) and on adatoms' sites and magnetism (5 of 6 right, but not Co's site). The search can miss a lower path or minimum. A second one, with other random starts and twice the effort, moved 5 of 58 random cases' barriers by over 0.1 eV: one down by 0.4 eV (53%), and four up by 8 to 14%. Another learned potential led DFT to a barrier over 0.1 eV lower in 2 of 27 (by 4 to 5%), and to such a deeper minimum in 1 of 28 (by 7% of its binding). Cells about twice as large moved 10 barriers by 0.05 eV on average (1.5% of their mean, but 45% of the smallest), and their binding energies by up to 7%, though the cases that depend most on the k-mesh weren't among them. In 4 cases VASP, on the same structures, differed by up to 0.02 eV in the barrier (at most 8%) and up to 0.13 eV in the binding energy (29% of that one)."], "members": [{"member": "O in place of one Se of the upper face", "note": "A trap lies on the path, out of which the atom has to climb about 2.8 eV in r²SCAN+rVV10, more than the barrier from above. On the way from below the atom meets a trap, out of which it has to climb about 2.1 eV in r²SCAN+rVV10, more than the barrier from that side. A negative barrier means that those single points put the top's structure under the landing's, so that they show no barrier at that structure. The top is a crossing of two electronic states, and not a smooth saddle. Other functionals would put that crossing elsewhere, so their single points there are probably too low.", "r²SCAN+rVV10": 0.99, "HSE06+rVV10": 1.04, "rev-vdW-DF2": 0.91, "RPBE": 0.7}, {"member": "no defect", "note": "A trap lies on the path, out of which the atom has to climb about 3.1 eV in r²SCAN+rVV10, more than the barrier from above. In r²SCAN+rVV10 the cell's moment is 6 μB at the upper landing and 4 at the top, so the barrier assumes that the spin changes freely on the way. The top is a crossing of two electronic states, and not a smooth saddle. Other functionals would put that crossing elsewhere, so their single points there are probably too low.", "r²SCAN+rVV10": 0.26, "HSE06+rVV10": 0.21, "rev-vdW-DF2": 0.06, "RPBE": 0.17}, {"member": "one Mo vacancy", "note": "From above the atom relaxes as far as it does from below, so no barrier was found on the way in. What holds it back is the depth of its minimum. Another drop stopped further out, at a height of 2.9 Å and 11.0 eV higher in r²SCAN+rVV10, and the hop in from there wasn't climbed. In r²SCAN+rVV10 the opening holds the atom 12.5 eV more tightly than the perfect sheet does, so getting away costs more than passing.", "r²SCAN+rVV10": 0.0}, {"member": "one Se vacancy in the upper face", "note": "In r²SCAN+rVV10 the cell's moment is 0 μB at the upper landing and 4 at the top, so the barrier assumes that the spin changes freely on the way.", "r²SCAN+rVV10": 3.81, "HSE06+rVV10": 4.01, "rev-vdW-DF2": 4.15, "RPBE": 3.69}, {"member": "two Se vacancies, one in each face and as close as they can be", "note": "In r²SCAN+rVV10 the opening holds the atom 3.9 eV more tightly than the perfect sheet does, so getting away costs more than passing.", "r²SCAN+rVV10": 2.35, "HSE06+rVV10": 2.28, "rev-vdW-DF2": 2.28, "RPBE": 2.49}, {"member": "a vacancy of one Mo and three of its Se neighbours (cut from the upper face)", "note": "The lowest drop from below turned the rebuilt opening over, by moving one of its atoms across the sheet. The guest can pass without that, so the lower landing is taken instead as a minimum on the path, at about the same height, which has about the same energy in r²SCAN+rVV10 on the coarser k-mesh. A negative barrier means that those single points put the top's structure under the landing's, so that they show no barrier at that structure. In r²SCAN+rVV10 the opening holds the atom 6.7 eV more tightly than the perfect sheet does, so getting away costs more than passing.", "HSE06+rVV10": 0.53, "rev-vdW-DF2": 0.11, "RPBE": -0.07}, {"member": "two neighbouring empty Se columns", "note": "A trap lies on the path, out of which the atom has to climb about 1.2 eV in r²SCAN+rVV10, more than the barrier from above. In r²SCAN+rVV10 the opening holds the atom 5.0 eV more tightly than the perfect sheet does, so getting away costs more than passing.", "r²SCAN+rVV10": 0.79, "HSE06+rVV10": 0.83, "rev-vdW-DF2": 0.84, "RPBE": 0.77}, {"member": "a vacancy of one Mo and all its six Se neighbours", "note": "In r²SCAN+rVV10 the opening holds the atom 7.3 eV more tightly than the perfect sheet does, so getting away costs more than passing. ", "r²SCAN+rVV10": 1.04, "HSE06+rVV10": 1.07, "rev-vdW-DF2": 1.04, "RPBE": 1.0}]}, {"quantity": "the atom's binding energy in the deepest minimum that was found at the opening with the sheet's atoms in their places, from the free atom (positive where it binds), in eV", "methods_and_checks": ["Plane-wave PAW DFT in our DFT code, on a neutral, free-standing sheet. r²SCAN+rVV10 (in TaS₂ and NbS₂, rev-vdW-DF2) relaxed the minima and paths, which the learned potential PET-MAD-S 1.6 proposed, and the other functionals are single points at its structures. The barriers are unchecked, as we found no measured one for a metal's passage through a known opening. Against related measurements, mostly on supported sheets or bulk crystals, r²SCAN+rVV10 missed two of our marks. Taking a top under the free atom's energy plus 0.3 eV as passable, it gave 4 of 5 reported outcomes (3 of them inferred with DFT's help), but not the only one that was blocked, Au at bilayer silica. For K on graphene it gave a binding 46% (0.46 eV) stronger, and a height just over 7% lower, than those on graphite, against marks of 25% and 7%. It met our marks on 6 bond lengths in graphene's holes (1.2% off on average; 4 are EXAFS fits of N-doped carbon powders) and on adatoms' sites and magnetism (5 of 6 right, but not Co's site). The search can miss a lower path or minimum. A second one, with other random starts and twice the effort, moved 5 of 58 random cases' barriers by over 0.1 eV: one down by 0.4 eV (53%), and four up by 8 to 14%. Another learned potential led DFT to a barrier over 0.1 eV lower in 2 of 27 (by 4 to 5%), and to such a deeper minimum in 1 of 28 (by 7% of its binding). Cells about twice as large moved 10 barriers by 0.05 eV on average (1.5% of their mean, but 45% of the smallest), and their binding energies by up to 7%, though the cases that depend most on the k-mesh weren't among them. In 4 cases VASP, on the same structures, differed by up to 0.02 eV in the barrier (at most 8%) and up to 0.13 eV in the binding energy (29% of that one)."], "members": [{"member": "O in place of one Se of the upper face", "note": "In r²SCAN+rVV10 a minimum with an atom of the sheet out of its place lies 1.0 eV deeper. The top is a crossing of two electronic states, and not a smooth saddle. Other functionals would put that crossing elsewhere, so their single points there are probably too low.", "r²SCAN+rVV10": 4.21, "HSE06+rVV10": 4.35, "rev-vdW-DF2": 4.65, "RPBE": 3.44}, {"member": "no defect", "note": "In r²SCAN+rVV10 a minimum with an atom of the sheet out of its place lies 1.35 eV deeper. The top is a crossing of two electronic states, and not a smooth saddle. Other functionals would put that crossing elsewhere, so their single points there are probably too low.", "r²SCAN+rVV10": 3.0, "HSE06+rVV10": 3.05, "rev-vdW-DF2": 3.5, "RPBE": 2.36}, {"member": "one Mo vacancy", "r²SCAN+rVV10": 14.09, "HSE06+rVV10": 14.73, "rev-vdW-DF2": 14.26, "RPBE": 13.03}, {"member": "one Se vacancy in the upper face", "note": "In r²SCAN+rVV10 a minimum with an atom of the sheet out of its place lies 0.67 eV deeper.", "r²SCAN+rVV10": 5.02, "HSE06+rVV10": 5.38, "rev-vdW-DF2": 5.51, "RPBE": 4.21}, {"member": "two Se vacancies, one in each face and as close as they can be", "r²SCAN+rVV10": 5.49, "HSE06+rVV10": 5.78, "rev-vdW-DF2": 6.05, "RPBE": 4.79}, {"member": "a vacancy of one Mo and three of its Se neighbours (cut from the upper face)", "r²SCAN+rVV10": 8.28, "HSE06+rVV10": 8.21, "rev-vdW-DF2": 8.84, "RPBE": 7.88}, {"member": "two neighbouring empty Se columns", "note": "In r²SCAN+rVV10 a minimum with an atom of the sheet out of its place lies 0.23 eV deeper. In its deepest minimum the guest has opened a bond of the sheet, and pushed one Mo 1.8 Å from its site. That minimum still counts, as each atom keeps at least half of its bonds.", "r²SCAN+rVV10": 6.58, "HSE06+rVV10": 6.64, "rev-vdW-DF2": 7.13, "RPBE": 5.87}, {"member": "a vacancy of one Mo and all its six Se neighbours", "note": "In its deepest minimum the guest has opened a bond of the sheet, and pushed one Se 2.3 Å from its site. That minimum still counts, as each atom keeps at least half of its bonds. ", "r²SCAN+rVV10": 8.87, "HSE06+rVV10": 8.58, "rev-vdW-DF2": 9.15, "RPBE": 8.51}], "agreement": {"margin": 0.1, "all methods": {"on_each_member's_sign": {"agree": 8, "disagree": 0}, "on_each_pair's_order": {"agree": 28, "disagree": 0}}, "HSE06+rVV10 against r²SCAN+rVV10": {"on_each_member's_sign": {"agree": 8, "disagree": 0}, "on_each_pair's_order": {"agree": 28, "disagree": 0}, "mean_difference": 0.148, "mean_absolute_difference_as_percent_of_the_mean_size": 3.4, "mean_absolute_difference_in_changes_between_members_as_percent_of_their_mean_size": 8.5}, "rev-vdW-DF2 against r²SCAN+rVV10": {"on_each_member's_sign": {"agree": 8, "disagree": 0}, "on_each_pair's_order": {"agree": 28, "disagree": 0}, "mean_difference": 0.444, "mean_absolute_difference_as_percent_of_the_mean_size": 6.4, "mean_absolute_difference_in_changes_between_members_as_percent_of_their_mean_size": 4.0}, "RPBE against r²SCAN+rVV10": {"on_each_member's_sign": {"agree": 8, "disagree": 0}, "on_each_pair's_order": {"agree": 28, "disagree": 0}, "mean_difference": -0.681, "mean_absolute_difference_as_percent_of_the_mean_size": 9.8, "mean_absolute_difference_in_changes_between_members_as_percent_of_their_mean_size": 6.6}}}]}